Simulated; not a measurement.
{"material": "amorphous SiO₂/largely crystalline HfO₂ with an oxide layer of 75% Al and 25% Ca", "family": "dipole layers between amorphous silica and largely crystalline hafnia", "design": {"dopant": "Ca", "codopant": "Al", "share": 75}, "added_cations_1e14_per_cm2": {"Al": 5.44, "Ca": 1.81}, "method": "Learned potentials made this structure. NEP89 quenched the two films, and PET-MAD relaxed them, and then, with every mass set to 25 u, melted the middle of the stack at 5000 K, held it at 3200 K for 4.5 ps, cooled it to 1400 K in 9 ps and then to 100 K, and relaxed it. r²SCAN at 500 eV (PAW, Γ point, dipole correction) then relaxed it for up to 12 steps, towards 0.12 eV/Å. Atoms tagged 0 stayed where the potentials put them, and those tagged 2 moved as one body. The undoped stacks' and crystalline oxides' values were calculated beforehand in the DFT code, with the same PAW files. A threshold shift is the vacuum step of a blank, which is the same stack with a layer of HfO₂, less this stack's.", "check_against_measurements": "This method missed its check: for six elements, differences between mean shifts were 0.32 V off, where 0.25 was allowed and predicting no change gives 0.44. That supports a large change's direction, and not its size. The other quantities are unchecked. Measured with Al alone, in other stacks: +40 mV for each 10¹⁴/cm² (Suarez-Segovia et al., IEEE Electron Device Letters), and +0.12 V for 0.56 nm of its oxide (Zheng et al., IEEE Transactions on Electron Devices, 2022). No measured shift was compared for Ca.", "limits": "There is no silicon channel, gate metal or fixed charge, and the layer was put at the interface by hand. The potentials have no explicit long-range electrostatics. PET-MAD's energies favour large dipoles more than r²SCAN's do, so it probably exaggerates differences between layers. The slab's free faces can set its gap. The melt's height is fixed by an assumed volume for each oxide, which the added thickness mostly repeats.", "note": "This is one small glass. Its step scatters from glass to glass by 0.6 to 1.2 V, depending on the layer, so only the mean of many is a prediction. A state's shares are as the DFT code divides it among the atoms, and another division would give other shares.", "zero_of_the_shifts": "The blank only adds HfO₂ to HfO₂, which should shift nothing, yet its vacuum step lies 0.26 ± 0.05 V from that of the stack with no layer, for an unknown cause. So the zero of these shifts is unsure by about that much, and those from the blank were mostly more negative than the measured ones. This layer's mean shift is negative from the blank and positive from the stack with no layer, so the calculation doesn't show which way it moves a threshold.", "threshold_shift_of_all_cells_V": {"mean": -0.211, "standard_error": 0.076, "cells": 126, "mean_from_the_stack_with_no_layer": 0.06}, "r2SCAN": {"vacuum_step_hafnia_less_silica_eV": -0.727, "slab_gap_eV": 4.3, "highest_filled_state_shares": {"O": 0.95, "Si": 0.03, "Hf": 0.0, "Al": 0.0, "Ca": 0.02}, "lowest_empty_state_shares": {"O": 0.41, "Si": 0.01, "Hf": 0.58, "Al": 0.01, "Ca": 0.0}, "threshold_shift_V": -0.95, "largest_force_left_eV_per_angstrom": 0.091, "dopants": {"Al": {"effective_coordination_number": 4.14, "oxygen_bond_angstrom": 1.786, "share_of_its_oxygens_on_Si": 0.48, "share_of_its_oxygens_on_Hf": 0.62}, "Ca": {"effective_coordination_number": 4.48, "oxygen_bond_angstrom": 2.293, "share_of_its_oxygens_on_Si": 0.7, "share_of_its_oxygens_on_Hf": 0.3}}, "Si_O_Si_bridges": 41, "oxygens_on_one_Si": 14, "O_O_bonds": 0}, "structure_from_the_learned_potentials": {"cell_angstrom": [10.5, 10.5, 28.0], "elements": "O O O O Si O O Si Si Si O O Si O O O O Si Si O O O O O Si Si O Si O O O O O Si Si Si O Si Si Si Si O O O O O O Si O O O O O O O O O O Si Si Si O O Si O O Si O O O Si O O O Hf O O Hf O O O Hf O O Hf O Hf Hf O O O O Hf Hf Hf O O O Hf Hf O O O O O O O Hf Hf Hf Hf O O Hf Hf O O O O Hf O O Hf Hf O Hf O Hf O O O Hf O O O O O O Hf O O O O O Al Al O O O O O O O Al Al Al O O Ca O Al O Ca", "tags": "0100101111100111011011101001101010000000011100100110101000010000011011102121121212222122211211122112222222111111122211111211211212121212222212111111111111111111111", "positions_angstrom": [[6.782, 2.084, 7.24], [0.113, 6.582, 12.564], [2.41, 1.189, 8.038], [6.141, 0.869, 5.001], [0.822, 6.673, 11.152], [6.708, 7.78, 6.269], [4.834, 7.744, 11.996], [10.381, 1.937, 10.706], [10.105, 4.811, 9.484], [5.1, 9.079, 12.931], [2.589, 3.389, 12.061], [4.824, 8.987, 5.122], [7.979, 6.825, 6.687], [5.084, 2.442, 11.715], [4.578, 6.164, 9.752], [10.45, 7.629, 10.09], [10.348, 5.186, 7.922], [2.365, 0.47, 9.461], [8.854, 7.305, 9.63], [9.706, 1.882, 7.643], [1.293, 1.291, 10.336], [9.728, 10.085, 13.014], [8.775, 5.654, 9.888], [5.014, 4.557, 7.438], [5.105, 1.029, 10.896], [10.426, 5.354, 6.307], [1.465, 5.712, 5.855], [2.112, 0.234, 17.856], [2.1, 9.417, 9.105], [2.702, 5.34, 8.133], [9.918, 3.258, 9.937], [10.083, 3.88, 5.751], [10.484, 2.108, 12.36], [9.359, 0.531, 8.477], [7.016, 2.098, 5.628], [4.957, 0.007, 5.729], [5.346, 5.989, 5.179], [6.513, 0.741, 8.098], [1.21, 9.049, 7.761], [5.143, 7.518, 5.789], [9.977, 2.309, 6.097], [7.857, 8.116, 10.524], [7.674, 1.369, 13.188], [0.877, 5.231, 10.372], [9.336, 6.486, 5.812], [7.905, 10.429, 8.116], [3.696, 0.642, 10.289], [2.366, 6.455, 7.006], [0.948, 1.643, 5.762], [5.469, 10.317, 11.884], [6.171, 1.064, 9.665], [7.331, 5.355, 6.876], [7.559, 7.113, 17.109], [8.602, 1.874, 5.288], [3.998, 3.716, 9.839], [1.222, 7.476, 7.551], [6.362, 3.542, 5.228], [3.753, 7.246, 6.652], [2.174, 0.802, 6.442], [4.026, 6.6, 11.231], [5.979, 4.816, 6.157], [10.334, 9.829, 8.036], [5.356, 10.391, 7.326], [4.13, 4.898, 8.754], [1.809, 9.721, 6.414], [2.464, 6.971, 11.265], [4.021, 3.65, 11.472], [3.577, 0.885, 5.621], [9.315, 0.819, 10.113], [4.504, 5.165, 12.189], [9.986, 9.348, 14.455], [8.545, 7.534, 8.007], [7.628, 5.572, 21.173], [9.308, 4.278, 19.154], [2.376, 6.691, 21.469], [2.607, 6.845, 19.351], [6.973, 4.374, 13.607], [9.378, 1.439, 21.471], [9.17, 7.024, 19.218], [7.626, 8.098, 20.981], [4.775, 4.583, 18.292], [4.126, 4.107, 22.569], [4.118, 2.851, 20.986], [5.876, 8.064, 22.932], [2.376, 1.442, 21.471], [1.049, 9.077, 14.68], [5.878, 6.69, 21.464], [4.126, 9.356, 22.567], [2.379, 5.257, 22.999], [6.287, 9.524, 16.113], [9.574, 0.235, 15.328], [0.623, 8.097, 20.983], [7.542, 8.205, 18.878], [3.436, 2.335, 15.572], [4.028, 2.823, 18.796], [5.88, 5.256, 22.993], [0.624, 2.848, 20.988], [4.547, 1.59, 17.224], [6.154, 0.33, 17.511], [5.877, 1.44, 21.469], [9.377, 2.812, 22.941], [2.374, 8.064, 22.939], [5.876, 0.004, 22.996], [2.378, 0.006, 22.997], [4.126, 0.325, 21.177], [7.626, 2.848, 20.985], [4.847, 4.655, 15.462], [9.168, 5.696, 17.673], [7.714, 2.979, 18.849], [0.62, 3.349, 18.901], [4.185, 8.098, 18.902], [9.224, 2.737, 14.667], [5.956, 1.921, 19.305], [0.626, 9.353, 22.568], [7.627, 9.352, 22.566], [9.377, 0.002, 22.998], [4.096, 6.897, 17.209], [0.586, 10.262, 17.867], [5.93, 6.903, 19.256], [7.072, 2.639, 14.53], [2.469, 0.536, 16.237], [7.627, 0.323, 21.179], [2.746, 5.428, 17.959], [5.818, 5.791, 16.947], [9.376, 8.061, 22.935], [9.491, 0.743, 17.332], [2.795, 3.474, 17.088], [7.628, 4.106, 22.566], [0.014, 2.592, 17.075], [9.376, 5.255, 22.995], [9.347, 1.744, 19.24], [0.627, 4.104, 22.572], [2.431, 4.094, 19.473], [5.876, 2.815, 22.937], [3.883, 9.324, 13.933], [0.627, 0.321, 21.178], [0.629, 5.57, 21.179], [2.375, 2.815, 22.943], [9.379, 6.689, 21.466], [4.118, 8.1, 20.983], [5.782, 9.463, 18.934], [4.126, 5.574, 21.178], [3.13, 9.619, 18.318], [7.572, 1.84, 17.034], [7.067, 8.292, 15.139], [10.466, 3.598, 15.588], [1.479, 3.372, 14.695], [5.209, 2.069, 14.728], [0.74, 5.195, 17.81], [8.88, 8.199, 14.808], [2.489, 1.19, 13.835], [6.297, 6.661, 14.93], [8.155, 9.954, 18.073], [5.56, 5.325, 14.004], [2.461, 10.094, 14.601], [1.601, 2.53, 13.157], [9.648, 5.161, 15.75], [6.582, 8.873, 13.525], [7.848, 9.856, 11.723], [7.39, 4.545, 17.556], [9.369, 1.25, 13.668], [2.232, 1.518, 18.965], [8.947, 6.014, 13.77]]}, "structure_after_r2SCAN": {"cell_angstrom": [10.5, 10.5, 28.0], "elements": "O O O O Si O O Si Si Si O O Si O O O O Si Si O O O O O Si Si O Si O O O O O Si Si Si O Si Si Si Si O O O O O O Si O O O O O O O O O O Si Si Si O O Si O O Si O O O Si O O O Hf O O Hf O O O Hf O O Hf O Hf Hf O O O O Hf Hf Hf O O O Hf Hf O O O O O O O Hf Hf Hf Hf O O Hf Hf O O O O Hf O O Hf Hf O Hf O Hf O O O Hf O O O O O O Hf O O O O O Al Al O O O O O O O Al Al Al O O Ca O Al O Ca", "tags": "0100101111100111011011101001101010000000011100100110101000010000011011102121121212222122211211122112222222111111122211111211211212121212222212111111111111111111111", "positions_angstrom": [[6.782, 2.084, 7.24], [0.134, 6.665, 12.498], [2.41, 1.189, 8.038], [6.141, 0.869, 5.001], [0.859, 6.707, 11.103], [6.708, 7.78, 6.269], [4.898, 7.697, 11.947], [10.39, 1.916, 10.654], [10.132, 4.809, 9.479], [5.188, 9.028, 12.884], [2.591, 3.374, 11.922], [4.824, 8.987, 5.122], [7.979, 6.825, 6.687], [5.103, 2.427, 11.68], [4.595, 6.161, 9.714], [10.472, 7.628, 10.02], [10.348, 5.186, 7.922], [2.387, 0.444, 9.447], [8.873, 7.283, 9.619], [9.706, 1.882, 7.643], [1.279, 1.229, 10.293], [9.8, 10.01, 12.798], [8.802, 5.637, 9.9], [5.014, 4.557, 7.438], [5.118, 1.005, 10.889], [10.426, 5.354, 6.307], [1.465, 5.712, 5.855], [2.134, 0.212, 17.612], [2.131, 9.394, 9.083], [2.702, 5.34, 8.133], [9.962, 3.255, 9.907], [10.083, 3.88, 5.751], [10.506, 2.071, 12.282], [9.359, 0.531, 8.477], [7.016, 2.098, 5.628], [4.957, 0.007, 5.729], [5.346, 5.989, 5.179], [6.513, 0.741, 8.098], [1.21, 9.049, 7.761], [5.143, 7.518, 5.789], [9.977, 2.309, 6.097], [7.86, 8.046, 10.53], [7.724, 1.28, 13.047], [0.904, 5.249, 10.353], [9.336, 6.486, 5.812], [7.905, 10.429, 8.116], [3.699, 0.632, 10.293], [2.366, 6.455, 7.006], [0.948, 1.643, 5.762], [5.501, 10.272, 11.83], [6.17, 1.067, 9.651], [7.331, 5.355, 6.876], [7.591, 7.144, 16.768], [8.602, 1.874, 5.288], [4.032, 3.675, 9.774], [1.222, 7.476, 7.551], [6.362, 3.542, 5.228], [3.753, 7.246, 6.652], [2.174, 0.802, 6.442], [4.052, 6.588, 11.192], [5.979, 4.816, 6.157], [10.334, 9.829, 8.036], [5.356, 10.391, 7.326], [4.13, 4.898, 8.754], [1.809, 9.721, 6.414], [2.501, 6.985, 11.214], [4.044, 3.619, 11.397], [3.577, 0.885, 5.621], [9.293, 0.827, 10.094], [4.522, 5.129, 12.108], [10.074, 9.237, 14.217], [8.545, 7.534, 8.007], [7.67, 5.535, 20.852], [9.363, 4.255, 18.841], [2.418, 6.654, 21.149], [2.658, 6.819, 19.036], [7.016, 4.276, 13.426], [9.42, 1.403, 21.15], [9.202, 7.016, 18.895], [7.668, 8.061, 20.66], [4.817, 4.559, 18.005], [4.168, 4.07, 22.249], [4.16, 2.814, 20.666], [5.918, 8.027, 22.612], [2.418, 1.405, 21.15], [1.136, 8.994, 14.464], [5.92, 6.653, 21.144], [4.167, 9.32, 22.247], [2.421, 5.22, 22.679], [6.316, 9.438, 15.932], [9.662, 0.129, 15.102], [0.665, 8.061, 20.663], [7.572, 8.199, 18.578], [3.494, 2.303, 15.343], [4.069, 2.814, 18.522], [5.921, 5.219, 22.673], [0.666, 2.811, 20.668], [4.555, 1.539, 16.976], [6.176, 0.305, 17.258], [5.919, 1.403, 21.149], [9.419, 2.776, 22.621], [2.416, 8.027, 22.618], [5.918, -0.033, 22.676], [2.419, -0.031, 22.677], [4.168, 0.288, 20.857], [7.668, 2.811, 20.665], [4.842, 4.589, 15.235], [9.228, 5.678, 17.378], [7.761, 2.964, 18.546], [0.691, 3.341, 18.614], [4.224, 8.076, 18.59], [9.273, 2.645, 14.503], [6.011, 1.896, 18.998], [0.668, 9.316, 22.248], [7.669, 9.315, 22.246], [9.419, -0.034, 22.677], [4.135, 6.884, 16.899], [0.615, 10.215, 17.647], [5.976, 6.869, 18.906], [7.134, 2.557, 14.395], [2.462, 0.531, 16.004], [7.669, 0.286, 20.859], [2.786, 5.414, 17.635], [5.854, 5.765, 16.688], [9.418, 8.024, 22.615], [9.544, 0.705, 17.078], [2.813, 3.427, 16.851], [7.67, 4.069, 22.245], [0.067, 2.543, 16.824], [9.418, 5.218, 22.675], [9.363, 1.715, 18.944], [0.669, 4.068, 22.252], [2.482, 4.103, 19.185], [5.917, 2.778, 22.617], [3.964, 9.276, 13.866], [0.669, 0.284, 20.858], [0.671, 5.533, 20.859], [2.417, 2.778, 22.622], [9.42, 6.652, 21.146], [4.16, 8.063, 20.663], [5.82, 9.446, 18.696], [4.168, 5.537, 20.858], [3.182, 9.612, 18.042], [7.591, 1.823, 16.707], [7.168, 8.176, 15.038], [10.506, 3.564, 15.36], [1.531, 3.328, 14.505], [5.27, 1.986, 14.527], [0.785, 5.17, 17.482], [8.966, 8.112, 14.613], [2.55, 1.127, 13.606], [6.356, 6.567, 14.677], [8.185, 9.957, 17.816], [5.602, 5.229, 13.793], [2.511, 10.053, 14.418], [1.637, 2.468, 12.998], [9.663, 5.112, 15.462], [6.681, 8.821, 13.425], [7.852, 9.849, 11.635], [7.437, 4.543, 17.267], [9.415, 1.15, 13.528], [2.262, 1.498, 18.701], [8.885, 5.976, 13.529]]}, "run_times": ["melt and quench of 2 cells with the learned potential PET-MAD, 64 runs (163 atoms): 1,989 to 5,285 s each on 4 vCPUs (AMD EPYC, Intel Xeon).", "r²SCAN relaxation, 127 runs (163 atoms): 100 to 832 s each on 16 vCPUs (AMD EPYC, Intel Xeon).", "HSE06 single point, 4 runs (163 atoms): 403 to 799 s each on 16 vCPUs (AMD EPYC, Intel Xeon)."]}